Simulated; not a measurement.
{"formula": "KTl2InCl6", "space_group": "R-3", "property": "band gap", "method": {"name": "HSE06, without phonons or spin–orbit coupling, but for the values that name the coupling", "program": "dft"}, "notes": ["The change that spin–orbit coupling makes to the gap is from HSE06 made self-consistent with it.", "In our tests on five halides of Tl or Pb, HSE06's gap with the coupling was 0.4 to 1.0 eV narrower than the measured one.", "Coordinates of k are in the reciprocal axes of the conventional cell."], "structure": {"cell": {"a": 7.842, "c": 16.782}, "sites": [["K", "3a", 0, 0, 0], ["Tl", "6c", 0, 0, 0.2615], ["In", "3b", 0, 0, 0.5], ["Cl", "18f", 0.048, 0.2824, 0.5872]], "relaxed_in": "r²SCAN+rVV10", "starting_structure": "a calculated one from the Alexandria database"}, "values": {"band_gap_eV": 4.76, "gap_type": "indirect", "valence_top_at": "zone-boundary point k = (0, 0, 1.5)", "conduction_bottom_at": "Γ", "least_direct_gap_eV": 5.02, "least_direct_gap_at": "Γ", "band_gap_with_spin_orbit_eV": 4.75, "least_direct_gap_with_spin_orbit_eV": 4.81}, "ground_state": {"method": "r²SCAN+rVV10", "program": "dft", "energy_above_hull_meV_per_atom": 30, "band_gap_eV": 4.09, "band_gap_with_spin_orbit_eV": 4.09, "magnetic_order": "none"}, "notes_on_the_results": {"notes": ["The remaining notes are on the crystal's structure and ground state.", "The crystal's relaxation began in space group R3 with 10 atoms in the primitive cell, and ended within 0.03 Å of the higher symmetry of space group R-3."], "on_the_method": {"known_error": "In our tests on ten ionic halides to which it gave 4 to 6 eV, HSE06 was 1.1 to 2.6 eV narrower than the measured band gap."}}, "run_times": {"this_property": ["HSE06 single point with band energies, 2 runs (10 atoms): 14 s (16 k-points, bands at 1 k-point) and 29 s (3×3×3 k-mesh, bands at 3 k-points) on 16 vCPUs (Intel Xeon).", "HSE06+SOC single point with band energies (10 atoms, 16 k-points, bands at 1 k-point): 93 s on 16 vCPUs (Intel Xeon).", "Together these used 36 vCPU-minutes."]}}